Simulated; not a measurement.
{"formula": "Ca3CrN3", "space_group": "Cmcm", "property": "orbital make-up of the electronic states", "method": {"name": "r²SCAN, with Löwdin's projections of the states", "program": "our DFT code", "known_error": "In our tests on 61 crystals, our DFT code and VASP agreed within 0.05 eV on a centre and 1 point on a share nine times in ten, but another choice of orbitals often changes a share by 10 to 60% of itself, and typically moves a centre by 0.1 eV, or by 0.3 for an early metal's d and 0.7 for a metal's p."}, "notes": ["Our DFT code projects the states on free atoms' orbitals, made orthogonal by Löwdin's method, and our own script averages over energy, so counts and shares are approximate.", "A shell's centre is the mean energy of the middle 80% of its filled states, over all its element's atoms, and its marks are the means around their 10% and 90% points. Its count includes its share of the bonds, so a formally empty shell has one too.", "What a shell has below the lowest energy that is counted, as in the 2s bands of N, O and F, is left out, so its count can be short.", "Energies are from the valence-band top, and states are counted down to −12 eV. A shell may have gaps between its marks, so its centre is a mean and needn't be a level. Weight in a distant band can pull a mark far out, and the centre too.", "The shares of the highest filled and the lowest empty state are means over any states that are degenerate with them. Those within 0.3 eV can differ, since a flatter band nearby can outweigh that state.", "The rest of the states lies in shells that aren't named, such as most elements' outer s, or in no orbital, as between the atoms. Most metals' empty p shells aren't projected on, so their neighbours' counts and shares take in part of that weight.", "The empty d shell of Ca is projected on for the shares, and not for the counts.", "The d shell of Ca is wide enough to take in part of the neighbours' states, so its weight in the filled states can be too high.", "The remaining notes are on the crystal's structure and ground state.", "r²SCAN can choose the wrong magnetic order, or give one to a crystal that really has none."], "caution": "The crystal's structure or ground state is in some doubt; see the notes after the results.", "structure": {"cell": {"a": 8.437, "b": 10.199, "c": 5.018}, "sites": [["Ca", "4c", 0, 0.1078, 0.25], ["Ca", "8g", 0.2157, 0.3828, 0.25], ["Cr", "4c", 0, 0.6951, 0.25], ["N", "4c", 0, 0.875, 0.25], ["N", "8g", 0.1914, 0.628, 0.25]], "relaxed_in": "r²SCAN", "starting_structure": "a measured one from the Crystallography Open Database"}, "values": {"filled_shells": {"Cr 3d": {"electrons_per_atom": 4.6, "centre_eV": -2.83, "lower_mark_eV": -4.6, "upper_mark_eV": -0.4}, "N 2p": {"electrons_per_atom": 4.5, "centre_eV": -3.35, "lower_mark_eV": -4.6, "upper_mark_eV": -2.2}}, "shares_within_0.3_eV_of_the_valence_band_top_percent": {"Cr 3d": 56, "N 2p": 25, "Ca 3d": 16, "the rest": 3}, "shares_within_0.3_eV_of_the_conduction_band_bottom_percent": {"Ca 3d": 44, "Cr 3d": 30, "N 2p": 13, "the rest": 13}, "shares_of_the_highest_filled_state_percent": {"Cr 3d": 42, "N 2p": 30, "Ca 3d": 25, "the rest": 2}, "shares_of_the_lowest_empty_state_percent": {"Ca 3d": 48, "Cr 3d": 36, "N 2p": 14, "the rest": 2}}, "ground_state": {"method": "r²SCAN", "program": "our DFT code", "energy_above_hull_meV_per_atom": 0, "magnetic_order": "antiferromagnetic"}, "notes_on_the_results": {"notes": ["The remaining notes are on the crystal's structure and ground state.", "An estimate puts this formula's other structure higher. It rests on a stored DFT result in our DFT code's r²SCAN+rVV10, shifted by a fit to the scale of our DFT code's r²SCAN. Only the shift depends on a structure that a learned potential relaxed.", "Without a U, the gap in r²SCAN of a compound with moments on an open d shell can be several times too narrow."]}, "run_times": {"this_property": ["Our DFT code, r²SCAN single point with density of states, 2 runs (14 atoms, 150 k-points, 891-point k-mesh for the density of states, spin-polarised): 96 s to 1.9 min each on 16 vCPUs (Intel Xeon).", "Of these, the runs added for the analysis of the shells used 26 vCPU-minutes.", "Of these, the runs added for the analysis of the band edges used 30 vCPU-minutes."]}}